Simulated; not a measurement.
{"title": "C₂H₄(g) → C₂H₄*, at the two atoms of one dimer (bare Si and bare Si) on Si(001)-2×1", "sort": "addition to dangling bonds", "process": "epitaxy on Si from the vapour, or its doping, pretreatment or contamination", "equation": "C₂H₄(g) → C₂H₄*", "surface": "Si(001)-2×1: rows of dimers, eight to a cell. It is clean. The site is the two atoms of one dimer (Si and Si), which are bare. In the equation, * marks a group on the surface.", "molecules": ["ethylene"], "series": [{"series": "addition to dangling bonds, as the reaction changes (crystal: Si; face: (001)-2×1; cover of the other sites: none; at the two atoms of one dimer (bare Si and bare Si))", "what_changes": "the reaction", "here": "C₂H₄(g) → C₂H₄*"}, {"series": "addition to dangling bonds, as the crystal changes (reaction: C₂H₄(g) → C₂H₄*; face: (001)-2×1; cover of the other sites: none; site: the two atoms of one dimer)", "what_changes": "the crystal", "here": "Si, at the two atoms of one dimer (bare Si and bare Si)"}, {"series": "addition to dangling bonds, as the face changes (reaction: C₂H₄(g) → C₂H₄*; crystal: Si; cover of the other sites: none)", "what_changes": "the face", "here": "(001)-2×1, at the two atoms of one dimer (bare Si and bare Si)"}, {"series": "addition to dangling bonds, as the cover of the other sites changes (reaction: C₂H₄(g) → C₂H₄*; crystal: Si; face: (001)-2×1; at the two atoms of one dimer (bare Si and bare Si))", "what_changes": "the cover of the other sites", "here": "none"}, {"series": "addition to dangling bonds, as the site changes (reaction: C₂H₄(g) → C₂H₄*; crystal: Si; face: (001)-2×1; cover of the other sites: none)", "what_changes": "the site", "here": "at the two atoms of one dimer (bare Si and bare Si)"}, {"series": "addition to dangling bonds, as the site's atoms change (reaction: C₂H₄(g) → C₂H₄*; crystal: Si; face: (001)-2×1; cover of the other sites: none; site: the two atoms of one dimer)", "what_changes": "the site's atoms", "here": "at the two atoms of one dimer (bare Si and bare Si)"}], "method": {"slab": "The slab has 7 atomic layers, and was built at the bulk's r²SCAN+rVV10 lattice constants. Its lowest two layers are held, as is the underside's ending of H. The top's reconstruction and cover were chosen, and weren't tested against others. For this record DFT relaxed all but the 64 held atoms of the slab's 144 (Si₁₁₂H₃₂), in a periodic cell of 15.37 by 15.37 Å at 90° (2.36 nm²) that is 25 Å high.", "dft": "Plane-wave PAW DFT in our DFT code, with a cutoff of 510 eV (around which the plane waves fade out), the single k-point (0.25, 0.25), Gaussian smearing of 0.02 eV and a dipole correction. Each gas is one molecule in a box, at the same cutoff. Structures were converged on r²SCAN+rVV10's own forces, to 0.03 eV/Å unless a doubt says otherwise, by our optimiser, in which a learned potential only chooses the next point. Each energy is then a single point with a search for lower electronic states, magnetic ones included. The values in HSE06-D3(BJ), rev-vdW-DF2 and RPBE are such single points on r²SCAN+rVV10's structures, and not those methods' own minima or saddles. RPBE has no dispersion term, so can put a state that dispersion binds, as it does a large adsorbed molecule, far too high.", "search": "Paths were searched with the potential PET-MAD (PET-MAD-S 1.6, learned from r²SCAN without spin), with D3(BJ) added. From 1 choice of reacting atoms it relaxed 101 poses with the bonds half made, tried to climb from 7 of them to saddles, and drove the bonds from 10 other starts, and found 10 paths, repeats included. One of the lowest paths was then tried in DFT. Each saddle has a negative curvature in DFT, and was followed down on both sides. A lower path, or another reaction altogether, may exist. Any barrier between the gas and the path's start wasn't searched for in DFT.", "zero_point_terms": "They are harmonic, from the vibrations of 12 atoms at and around the reacting bonds, with all the others held. Each is for r²SCAN+rVV10's own states, and needn't suit a method whose value is between others.", "warnings": "The optimiser's points go through the program's interface for dynamics, which can warn of a trajectory's energy whenever the search jumps to an unrelated structure. A real change of electronic state at a given structure shows against its single point, and is then listed as a doubt."}, "known_errors": ["This sort of step missed our check against measurements. Against the measured activation energy of acetylene's sticking on Si(001), with zero-point terms added and the lowest of our mechanisms, r²SCAN+rVV10 was 0.50 eV too low (311% of its size). On the same structures the error was 0.48 eV (302%) in HSE06-D3(BJ), 0.41 eV (255%) in rev-vdW-DF2, 0.01 eV (6%) in RPBE. An apparent activation energy of sticking is only a rough measure of the saddle's energy from the gas.", "In 94 random steps of this kind, a second search with two to four times the tries found a path more than 0.1 eV lower, or one with no barrier, in 6, where barriers averaged 1.0 eV. Six slower ones hadn't ended, and neither search can find a mechanism that wasn't among its routes.", "On our structures, mostly of non-metals, VASP's single points repeated 133 of r²SCAN+rVV10's barriers to 0.008 eV on average (1% of their mean size), and 159 reaction energies to 0.012 eV (1%). A finer k-mesh moved such values by under 0.01 eV on average (under 1%), and by 0.17 eV at most.", "Energies are electronic ones, extrapolated to no smearing, with no zero-point, thermal or entropy terms and no spin–orbit coupling. They hold for this slab and coverage, and the slab's size wasn't varied for this case."], "reacting_bonds": {"site_and_mechanism": "one C atom bonds to each site", "bonds_to_form": ["C145–Si11", "C146–Si12"]}, "outcome": "One saddle was found on the path.", "values": [{"quantity": "barrier", "definition": "The energy of the saddle less that of the path's start.", "eV": {"r²SCAN+rVV10": 0.07, "HSE06-D3(BJ)": 0.1, "rev-vdW-DF2": 0.09, "RPBE": 0.04}, "agreement": "The slab's 3 methods with dispersion span 0.03 eV.", "zero_point_term_to_add_eV": {"r²SCAN+rVV10": -0.01}}, {"quantity": "saddle's energy from the gas", "definition": "The energy of the saddle less that of the reactants apart. It's negative where the saddle lies below the gas's level.", "eV": {"r²SCAN+rVV10": -0.79, "HSE06-D3(BJ)": -0.77, "rev-vdW-DF2": -0.66, "RPBE": -0.16}, "agreement": "The slab's 3 methods with dispersion agree on the sign, and span 0.13 eV, or 16% of r²SCAN+rVV10's value. RPBE, without dispersion, has the same sign as r²SCAN+rVV10.", "zero_point_term_to_add_eV": {"r²SCAN+rVV10": 0.06}}, {"quantity": "reverse barrier", "definition": "The energy of the saddle less that of the path's end.", "eV": {"r²SCAN+rVV10": 1.56, "HSE06-D3(BJ)": 1.6, "rev-vdW-DF2": 1.41, "RPBE": 1.42}, "agreement": "The slab's 3 methods with dispersion span 0.19 eV, or 12% of r²SCAN+rVV10's value.", "zero_point_term_to_add_eV": {"r²SCAN+rVV10": -0.04}}, {"quantity": "adsorption energy", "definition": "The energy of the path's start less that of the reactants apart. It's negative where the gas binds, before it reacts. Only places near the reacting sites were searched.", "eV": {"r²SCAN+rVV10": -0.86, "HSE06-D3(BJ)": -0.87, "rev-vdW-DF2": -0.74, "RPBE": -0.2}, "agreement": "The slab's 3 methods with dispersion agree on the sign, and span 0.13 eV, or 15% of r²SCAN+rVV10's value. RPBE, without dispersion, has the same sign as r²SCAN+rVV10.", "zero_point_term_to_add_eV": {"r²SCAN+rVV10": 0.07}}, {"quantity": "reaction energy", "definition": "The energy of the path's end less that of the reactants apart. It's negative where the step releases energy. The product is the minimum in which this path ends, and may not be the lowest.", "eV": {"r²SCAN+rVV10": -2.34, "HSE06-D3(BJ)": -2.36, "rev-vdW-DF2": -2.07, "RPBE": -1.59}, "agreement": "The slab's 3 methods with dispersion agree on the sign, and span 0.29 eV, or 12% of r²SCAN+rVV10's value. RPBE, without dispersion, has the same sign as r²SCAN+rVV10.", "zero_point_term_to_add_eV": {"r²SCAN+rVV10": 0.1}}], "rate_constants": {"about": "log₁₀ of rates in s⁻¹ over one saddle at one site, by harmonic transition-state theory. Each takes its method's energies, and r²SCAN+rVV10's quantum vibrations of the atoms that the zero-point terms cover, with those under 50 cm⁻¹ raised to that. The spread is that of the methods with dispersion. It isn't the whole error, since tunnelling, other paths, anharmonic motion and the other atoms' entropy are left out. None is given where a barrier is too low for the theory, or from a molecule that the method binds by under 3kT. They haven't been checked against measurements, and aren't rates of growth or etching.", "tables": [{"of": "From the gas over the saddle. It's for a free site and an ideal gas at 1 Torr, and holds while adsorbed molecules mostly desorb again. None is given where they would mostly fill the site.", "rates": [{"celsius": 800, "log10_per_second": {"r²SCAN+rVV10": null, "HSE06-D3(BJ)": null, "rev-vdW-DF2": 4.5, "RPBE": 2.2}}, {"celsius": 1000, "log10_per_second": {"r²SCAN+rVV10": 4.7, "HSE06-D3(BJ)": 4.6, "rev-vdW-DF2": 4.2, "RPBE": 2.2}, "spread_in_decades": 0.5}]}, {"of": "From the path's start over the saddle. The molecule can desorb instead, so this doesn't rank gases by how readily they react.", "rates": [{"celsius": 400, "log10_per_second": {"r²SCAN+rVV10": 11.8, "HSE06-D3(BJ)": 11.5, "rev-vdW-DF2": 11.7, "RPBE": null}, "spread_in_decades": 0.3}, {"celsius": 600, "log10_per_second": {"r²SCAN+rVV10": 11.9, "HSE06-D3(BJ)": 11.7, "rev-vdW-DF2": 11.8, "RPBE": null}, "spread_in_decades": 0.2}, {"celsius": 800, "log10_per_second": {"r²SCAN+rVV10": 11.9, "HSE06-D3(BJ)": 11.8, "rev-vdW-DF2": 11.9, "RPBE": null}, "spread_in_decades": 0.1}, {"celsius": 1000, "log10_per_second": {"r²SCAN+rVV10": 12.0, "HSE06-D3(BJ)": 11.9, "rev-vdW-DF2": 11.9, "RPBE": null}, "spread_in_decades": 0.1}]}, {"of": "Backwards from the path's end over the saddle.", "rates": [{"celsius": 400, "log10_per_second": {"r²SCAN+rVV10": 1.9, "HSE06-D3(BJ)": 1.6, "rev-vdW-DF2": 3.0, "RPBE": 2.9}, "spread_in_decades": 1.4}, {"celsius": 600, "log10_per_second": {"r²SCAN+rVV10": 4.6, "HSE06-D3(BJ)": 4.3, "rev-vdW-DF2": 5.4, "RPBE": 5.3}, "spread_in_decades": 1.1}, {"celsius": 800, "log10_per_second": {"r²SCAN+rVV10": 6.3, "HSE06-D3(BJ)": 6.1, "rev-vdW-DF2": 6.9, "RPBE": 6.9}, "spread_in_decades": 0.8}, {"celsius": 1000, "log10_per_second": {"r²SCAN+rVV10": 7.4, "HSE06-D3(BJ)": 7.3, "rev-vdW-DF2": 8.0, "RPBE": 7.9}, "spread_in_decades": 0.7}]}]}, "notes": ["HSE06-D3(BJ)'s values are less sure, since the program warned of the surface before the step, the path's start, the saddle and the path's end (dispersion reference change)."], "states": {"about": "All of these are r²SCAN+rVV10's, unless a key names another method. An atom's number is its place in the cell, and a bonded neighbour is any atom within about 1.3 times the sum of the covalent radii, which at a saddle can be a mere contact. Energies count from the surface before the step, with any arriving gas far away. An imaginary wavenumber is from DFT's curvature along a direction that the optimiser's model gave, so its size is a lower limit. Stiff vibrations are the harmonic ones above 1300 cm⁻¹, of the atoms around the reacting bonds alone. Bader's charges are left out where their basins were doubtful, and on a slab with covalent bonds between like atoms, where their signs can mislead. Löwdin's are on another scale, and are too positive by the electrons that their orbitals miss, as their mean shows. A slab's gap and edges are those of the whole thin slab at its k-points, surface states and underside included, so they aren't the material's own. Those points omit Γ, so they can overstate even the slab's gap, and serve only to compare states. Where a molecule has no bound empty level, its LUMO is a state of its box. The dipole is the whole cell's, and is positive where its positive end is on top.", "in_order": [{"state": "the surface before the step", "is": "a minimum", "bonded_neighbours_Å": {"Si11": "Si12 2.34, Si23 2.39, Si27 2.39", "Si12": "Si24 2.33, Si28 2.33, Si11 2.34"}, "loewdin_charges_e": {"Si11": -0.12, "Si12": 0.24, "mean of all atoms": 0.04}, "gap_eV": {"r²SCAN+rVV10": 0.58, "HSE06-D3(BJ)": 0.96}, "band_edges_from_the_vacuum_eV": {"r²SCAN+rVV10": {"highest_filled": -5.34, "lowest_empty": -4.76}, "HSE06-D3(BJ)": {"highest_filled": -5.51, "lowest_empty": -4.55}}, "dipole_e_Å": -0.33}, {"state": "the arriving gas", "is": "a molecule of C₂H₄", "stiff_vibrations_per_cm": [1384, 1472, 1683, 3119, 3139, 3196, 3226], "bonded_neighbours_Å": {"C145": "H147 1.08, H148 1.08, C146 1.32", "C146": "H150 1.08, H149 1.08, C145 1.32"}, "loewdin_charges_e": {"C145": -0.29, "C146": -0.29, "mean of all atoms": 0.04}, "homo_lumo_gap_eV": {"r²SCAN+rVV10": 6.24, "HSE06-D3(BJ)": 7.1}}, {"state": "the path's start", "is": "a minimum", "energy_eV": -0.86, "lengths_Å": {"C145–Si11": 3.21, "C146–Si12": 2.22}, "stiff_vibrations_per_cm": [1441, 1540, 3118, 3122, 3209, 3230], "bonded_neighbours_Å": {"Si11": "Si23 2.41, Si27 2.41, Si12 2.50", "Si12": "C145 2.21, C146 2.22, Si28 2.36, Si24 2.36, Si11 2.50", "C145": "H147 1.08, H148 1.08, C146 1.38, Si12 2.21", "C146": "H149 1.08, H150 1.08, C145 1.38, Si12 2.22"}, "loewdin_charges_e": {"Si11": -0.15, "Si12": 0.3, "C145": -0.26, "C146": -0.25, "mean of all atoms": 0.04}, "gap_eV": {"r²SCAN+rVV10": 0.63, "HSE06-D3(BJ)": 1.01}, "dipole_e_Å": 0.04, "other_bonds_since_the_reactants": "Si12–C145 formed"}, {"state": "the saddle", "is": "a saddle", "energy_eV": -0.79, "lengths_Å": {"C145–Si11": 2.86, "C146–Si12": 2.07}, "imaginary_wavenumber_per_cm": 142, "stiff_vibrations_per_cm": [1440, 1510, 3100, 3141, 3193, 3244], "bonded_neighbours_Å": {"Si11": "Si23 2.38, Si27 2.38, Si12 2.45", "Si12": "C146 2.07, C145 2.38, Si28 2.37, Si24 2.37, Si11 2.45", "C145": "H147 1.08, H148 1.08, C146 1.40, Si12 2.38", "C146": "H149 1.09, H150 1.09, C145 1.40, Si12 2.07"}, "loewdin_charges_e": {"Si11": -0.17, "Si12": 0.34, "C145": -0.2, "C146": -0.39, "mean of all atoms": 0.04}, "gap_eV": {"r²SCAN+rVV10": 0.59, "HSE06-D3(BJ)": 0.95}, "dipole_e_Å": 0.08}, {"state": "the path's end", "is": "a minimum", "energy_eV": -2.34, "lengths_Å": {"C145–Si11": 1.93, "C146–Si12": 1.94}, "stiff_vibrations_per_cm": [1419, 1427, 3039, 3048, 3086, 3105], "bonded_neighbours_Å": {"Si11": "C145 1.93, Si23 2.35, Si27 2.35, Si12 2.35", "Si12": "C146 1.94, Si28 2.35, Si24 2.35, Si11 2.35", "C145": "H148 1.09, H147 1.09, C146 1.56, Si11 1.93", "C146": "H149 1.09, H150 1.09, C145 1.56, Si12 1.94"}, "loewdin_charges_e": {"Si11": 0.32, "Si12": 0.29, "C145": -0.5, "C146": -0.5, "mean of all atoms": 0.04}, "gap_eV": {"r²SCAN+rVV10": 0.64, "HSE06-D3(BJ)": 1.02}, "dipole_e_Å": -0.07}]}, "structures": {"about": "Positions in Å of the reacting groups and the atoms that hold them, with the vacuum along +z. The slab is periodic in its plane, so two bonded atoms may be printed a cell apart. The minima and saddles are r²SCAN+rVV10's.", "the path's start": "Si11 8.29 7.69 15.33; Si12 10.74 7.69 14.81; Si23 7.82 5.89 13.80; Si24 11.39 5.67 13.76; Si27 7.82 9.48 13.80; Si28 11.39 9.70 13.76; C145 11.03 7.70 17.00; C146 12.27 7.68 16.42; H147 10.55 6.79 17.33; H148 10.57 8.64 17.31; H149 12.80 6.75 16.28; H150 12.83 8.60 16.26", "the saddle": "Si11 8.33 7.69 15.24; Si12 10.74 7.69 14.81; Si23 7.80 5.86 13.80; Si24 11.39 5.67 13.76; Si27 7.80 9.51 13.80; Si28 11.39 9.71 13.76; C145 10.44 7.69 17.16; C146 11.73 7.69 16.63; H147 9.95 6.77 17.46; H148 9.95 8.61 17.46; H149 12.30 6.76 16.64; H150 12.30 8.61 16.64", "the path's end": "Si11 8.52 7.69 14.93; Si12 10.87 7.69 14.91; Si23 7.77 5.79 13.77; Si24 11.44 5.69 13.80; Si27 7.77 9.59 13.77; Si28 11.44 9.68 13.80; C145 8.91 7.69 16.82; C146 10.47 7.69 16.80; H147 8.50 6.81 17.32; H148 8.50 8.57 17.31; H149 10.88 6.80 17.29; H150 10.88 8.57 17.30"}, "run_times": ["relaxations with the learned potential PET-MAD and D3(BJ) (144 atoms): 34 s on 8 vCPUs (AMD EPYC).", "r²SCAN+rVV10 relaxation in our DFT code, with the learned potential PET-MAD choosing the steps, 3 runs (144 to 150 atoms): 44 to 240 s each on 16 vCPUs (AMD EPYC).", "r²SCAN+rVV10 single point in our DFT code, with a search for lower electronic states, 6 runs (144 to 150 atoms): 110 to 259 s each on 16 vCPUs (AMD EPYC).", "search for the step's paths with the learned potential PET-MAD and D3(BJ) (150 atoms): 2,618 s on 16 vCPUs (AMD EPYC).", "r²SCAN+rVV10 relaxation of a molecule in our DFT code, with the learned potential PET-MAD choosing the steps (6 atoms): 15 s on 8 vCPUs (AMD EPYC).", "r²SCAN+rVV10 single point of a molecule in our DFT code, with a search for lower electronic states (6 atoms): 28 s on 8 vCPUs (AMD EPYC).", "r²SCAN+rVV10 search for saddles and their ends in our DFT code, with the learned potential PET-MAD choosing the steps (150 atoms): 580 s on 16 vCPUs (AMD EPYC).", "rev-vdW-DF2 single point of a molecule in our DFT code, with a search for lower electronic states (6 atoms): 9 s on 8 vCPUs (AMD EPYC).", "RPBE single point of a molecule in our DFT code, with a search for lower electronic states (6 atoms): 5 s on 8 vCPUs (AMD EPYC).", "HSE06-D3(BJ) single point of a molecule in our DFT code, with a search for lower electronic states (6 atoms): 13 s on 8 vCPUs (AMD EPYC).", "rev-vdW-DF2 single point in our DFT code, with a search for lower electronic states (144 atoms): 54 s on 16 vCPUs (AMD EPYC).", "RPBE single point in our DFT code, with a search for lower electronic states (144 atoms): 43 s on 16 vCPUs (AMD EPYC).", "HSE06-D3(BJ) single point in our DFT code, with a search for lower electronic states (144 atoms): 22 s on one H200.", "rev-vdW-DF2 single points on 3 structures in our DFT code, with a search for lower electronic states (150 atoms): 182 s on 16 vCPUs (AMD EPYC).", "RPBE single points on 3 structures in our DFT code, with a search for lower electronic states (150 atoms): 219 s on 16 vCPUs (AMD EPYC).", "HSE06-D3(BJ) single points on 3 structures in our DFT code, with a search for lower electronic states (150 atoms): 55 s on one H200.", "r²SCAN+rVV10 force constants by finite differences in our DFT code, 4 runs (144 to 150 atoms): 332 to 1,301 s each on 16 vCPUs (AMD EPYC).", "r²SCAN+rVV10 force constants by finite differences in our DFT code (6 atoms): 66 s on 8 vCPUs (AMD EPYC)."]}